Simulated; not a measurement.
{"formula": "AgPbZnCl5", "space_group": "C2/c", "property": "electric field gradients and quadrupole couplings", "method": {"name": "r²SCAN+rVV10", "program": "dft", "known_error": "In our tests on 74 crystals, 83 quadrupole couplings of various elements lay typically 10% from the measured ones, and within 25% four times in five, though small ones can be far off."}, "notes": ["The gradients are for atoms at rest. Vzz is the tensor's principal value of largest size. A coupling is the size of eQVzz/h, for the isotope's tabulated quadrupole moment Q (Stone, IAEA, INDC(NDS)-0833, 2021). A site's number counts its element's sites in the structure's order.", "Spin–orbit coupling is left out, which can move the gradients at and beside Pb. In our tests it moved some heavy elements' by next to nothing, and Bi's in Bi₂Se₃ by over half.", "We haven't compared a gradient at Pb with measurement, so the known error doesn't cover it.", "The remaining notes are on the crystal's structure and ground state.", "r²SCAN+rVV10 puts Cu's and Ag's filled d levels too high, so such a compound's gap is typically 1 to 2 eV too narrow, and can close.", "With spin–orbit coupling a gap in r²SCAN+rVV10 is usually too narrow, so it needn't be nearer the real one than the gap without."], "caution": "Some of these results are doubtful; see the notes after them.", "structure": {"cell": {"a": 9.253, "b": 10.998, "c": 9.877, "beta": 118.45}, "sites": [["Ag", "4e", 0, 0.1049, 0.25], ["Pb", "4c", 0.25, 0.25, 0], ["Zn", "4e", 0, 0.4192, 0.25], ["Cl", "4e", 0, 0.8786, 0.25], ["Cl", "8f", 0.0308, 0.286, 0.4404], ["Cl", "8f", 0.2251, 0.4649, 0.826]], "relaxed_in": "r²SCAN+rVV10", "starting_structure": "a calculated one from the Alexandria database"}, "values": {"sites": {"Ag": {"Vzz_1e21_V_per_m2": 9.56, "asymmetry": 0.99}, "Pb": {"Vzz_1e21_V_per_m2": 13.1, "asymmetry": 0.64}, "Zn": {"Vzz_1e21_V_per_m2": 1.94, "asymmetry": 0.01, "isotope": "67Zn", "quadrupole_coupling_size_MHz": 5.72, "highest_NQR_line_MHz": 1.72}, "Cl1": {"Vzz_1e21_V_per_m2": -10.4, "asymmetry": 0.31, "Vzz_axis": "at 90° to its shortest bond (to Ag)", "isotope": "35Cl", "quadrupole_coupling_size_MHz": 20.5, "highest_NQR_line_MHz": 10.4}, "Cl2": {"Vzz_1e21_V_per_m2": 6.4, "asymmetry": 0.85, "Vzz_axis": "towards a neighbouring Zn", "isotope": "35Cl", "quadrupole_coupling_size_MHz": 12.6, "highest_NQR_line_MHz": 7.04}, "Cl3": {"Vzz_1e21_V_per_m2": 10.5, "asymmetry": 0.64, "Vzz_axis": "towards a neighbouring Zn", "isotope": "35Cl", "quadrupole_coupling_size_MHz": 20.7, "highest_NQR_line_MHz": 11.1}}}, "ground_state": {"method": "r²SCAN+rVV10", "program": "dft", "energy_above_hull_meV_per_atom": 75, "magnetic_order": "none"}, "notes_on_the_results": {"notes": ["By Löwdin's projections, Cl1's p orbital along the axis of Vzz holds 1.95 electrons, and the two across it 1.77 each on average; Cl2's p orbital along the axis of Vzz holds 1.80 electrons, and the two across it 1.89 each on average; Cl3's p orbital along the axis of Vzz holds 1.78 electrons, and the two across it 1.91 each on average. These counts move charge from anions to cations, so they compare only between sites with like neighbours, and to about 0.03 electron. In our tests an imbalance of under 0.2 electron followed the gradient poorly.", "Where the asymmetry is near 1, Vzz's sign and axis say little."]}, "run_times": {"this_property": ["r²SCAN+rVV10 single point with electric field gradients (16 atoms, 96 k-points): 12 s on 16 vCPUs (Intel Xeon).", "r²SCAN+rVV10 single point (16 atoms, 96 k-points): 15 s on 16 vCPUs (Intel Xeon).", "Together these used 7.2 vCPU-minutes."]}}